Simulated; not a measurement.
{"formula": "CeAl2", "space_group": "Fd-3m", "property": "the elastic constants, and the bulk, shear and Young's moduli, in a hybrid", "method": {"name": "small strains in a hybrid, starting from the crystal as relaxed in HSEsol", "program": "dft", "run_in": "HSEsol", "in_general": "The crystal is strained slightly along each independent direction, in the hybrid that relaxed it and its own magnetic order. Each cell's atoms are relaxed on a coarse k-mesh, and r²SCAN's change of stress on a fine one corrects for that, except in a magnetic or correlated insulator, or where a strain nearly closes r²SCAN's gap. The moduli are Hill's means at 0 K. The DFT code relaxes the crystal and each strained cell's atoms, and gives the stresses. Our own scripts combine them and fit the constants."}, "caution": "Some of these results are doubtful; see the notes after them.", "values": {"bulk_modulus_in_GPa": null, "shear_modulus_in_GPa": null, "Young's_modulus_in_GPa": null}, "structure": {"origin_choice": 2, "cell": {"a": 8.017}, "sites": [["Ce", "8a", 0.125, 0.125, 0.125], ["Al", "16d", 0.5, 0.5, 0.5]], "relaxed_in": "HSEsol", "starting_structure": "a measured one from the Crystallography Open Database"}, "notes_on_the_results": {"notes": ["There are no reliable elastic constants in HSEsol. A strained cell lies 0.9 meV per atom higher than it would if its stress were linear in the strain, so the stresses give no reliable elastic constants. That can happen where a strain lets an open shell's orbitals or spins settle into another state, or where the crystal is near an instability.", "A linear fit to the stresses all the same gives, in GPa, C₁₁ = 161, C₁₂ = 52.4, C₄₄ = 55.0 (atoms relaxed under strains of about 2%, averaged over magnetic domains). Hill's mean of those gives a bulk modulus of 88.8 GPa and a shear modulus of 54.8 GPa. These numbers may be far off, and don't count as results."]}, "run_times": {"this_calculation": ["r²SCAN relaxation in a fixed cell for the elastic constants, 7 runs (24 atoms, 350 k-points, spin-polarised): from 6.3 min (2 steps) to 15 min (4 steps) on 16 vCPUs (Intel Xeon), summing to 73 min.", "r²SCAN relaxation in a fixed cell for the elastic constants, with its SCF unconverged, 2 runs (24 atoms, 350 k-points, spin-polarised): 13 to 24 min each on 16 vCPUs (Intel Xeon).", "HSEsol relaxation in a fixed cell for the elastic constants, 7 runs (24 atoms, 8 k-points, spin-polarised): from 2.5 min (1 step) to 28 min (5 steps) on 16 vCPUs (Intel Xeon), summing to 1.9 h.", "r²SCAN single point for the elastic constants, 13 runs (24 atoms, spin-polarised): from 1.8 min (8 k-points) to 3.9 min (18 k-points) on 4 vCPUs (Intel Xeon), summing to 35 min.", "r²SCAN single point for the elastic constants, 7 runs (24 atoms, 350 k-points, spin-polarised): 1.8 to 5.7 min each on 16 vCPUs, summing to 24 min.", "HSEsol single point for the elastic constants, 2 runs (24 atoms, 18 k-points, spin-polarised): 7.4 to 9.0 min each on 32 vCPUs.", "HSEsol single point for the elastic constants, 4 runs (24 atoms, 18 k-points, spin-polarised): 6.6 to 11 min each on 16 vCPUs, summing to 35 min.", "Together these used 86 vCPU-hours."]}}